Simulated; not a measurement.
{"formula": "Y3Mg3IrPtCu", "space_group": "P-6", "property": "orbital make-up of the electronic states", "method": {"name": "r²SCAN, with Löwdin's projections of the states", "program": "our DFT code", "known_error": "In our tests on 61 crystals, our DFT code and VASP agreed within 0.05 eV on a centre and 1 point on a share nine times in ten, but another choice of orbitals often changes a share by 10 to 60% of itself, and typically moves a centre by 0.1 eV, or by 0.3 for an early metal's d and 0.7 for a metal's p."}, "notes": ["Our DFT code projects the states on free atoms' orbitals, made orthogonal by Löwdin's method, and our own script averages over energy, so counts and shares are approximate.", "A shell's centre is the mean energy of the middle 80% of its filled states, over all its element's atoms, and its marks are the means around their 10% and 90% points. Its count includes its share of the bonds, so a formally empty shell has one too.", "Energies are from the Fermi level, and states are counted down to −12 eV, or −17 for Y 4d. A shell may have gaps between its marks, so its centre is a mean and needn't be a level. Weight in a distant band can pull a mark far out, and the centre too.", "Densities of states are of both spins, and are converged to about 5%, except beside narrow peaks and in dips. Those at the Fermi level are averaged over about 0.1 eV, so beside a steep edge they take in its tail.", "The rest of the states lies in shells that aren't named, such as most elements' outer s, or in no orbital, as between the atoms. Most metals' empty p shells aren't projected on, so their neighbours' counts and shares take in part of that weight.", "The d shell of Y is wide enough to take in part of the neighbours' states, so its weight in the filled states and at the Fermi level can be too high.", "These states are calculated without spin–orbit coupling, which would split Ir 5d and Pt 5d."], "structure": {"cell": {"a": 7.417, "c": 3.949}, "sites": [["Y", "3j", 0.0786, 0.3246, 0], ["Mg", "3k", 0.4223, 0.3339, 0.5], ["Ir", "1b", 0, 0, 0.5], ["Pt", "1d", "1/3", "2/3", 0.5], ["Cu", "1e", "2/3", "1/3", 0]], "relaxed_in": "r²SCAN", "starting_structure": "a calculated one from the Open Quantum Materials Database"}, "values": {"filled_shells": {"Y 4d": {"electrons_per_atom": 2.3, "centre_eV": -2.32, "lower_mark_eV": -4.3, "upper_mark_eV": -0.2}, "Ir 5d": {"electrons_per_atom": 8.3, "centre_eV": -2.53, "lower_mark_eV": -3.4, "upper_mark_eV": -1.5}, "Pt 5d": {"electrons_per_atom": 9.2, "centre_eV": -3.47, "lower_mark_eV": -4.1, "upper_mark_eV": -2.5}, "Cu 3d": {"electrons_per_atom": 9.8, "centre_eV": -3.27, "lower_mark_eV": -3.6, "upper_mark_eV": -2.9}}, "states_at_the_fermi_level_per_eV_per_atom": 0.76, "mean_states_per_eV_per_atom_in_ranges_from_the_fermi_level": {"−1.5 to 0 eV": 0.42, "−0.3 to 0 eV": 0.63, "0 to 0.3 eV": 0.75, "0 to 1.5 eV": 0.58}, "shares_at_the_fermi_level_percent": {"Y 4d": 55, "Ir 5d": 5, "Pt 5d": 2, "Cu 3d": 1, "the rest": 36}, "states_at_the_fermi_level_per_eV_per_atom_of_its_element": {"Y 4d": 1.27, "Ir 5d": 0.36, "Pt 5d": 0.17, "Cu 3d": 0.092}}, "ground_state": {"method": "r²SCAN", "program": "our DFT code", "energy_above_hull_meV_per_atom": 0, "magnetic_order": "none"}, "notes_on_the_results": {"notes": ["Within 1.5 eV of the Fermi level the density of states, per eV and atom and averaged over about 0.1 eV, is highest (0.77) at +0.20 eV. Within 1.5 eV of the Fermi level it is lowest (0.23) at −0.85 eV."]}, "run_times": {"this_property": ["Our DFT code, r²SCAN single point with density of states (9 atoms, 324 k-points, 1,700-point k-mesh for the density of states): 25 s on 16 vCPUs (AMD EPYC)."]}}